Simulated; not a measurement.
{"formula": "Li2B4O7", "space_group": "I4_1cd", "property": "the elastic constants, and the bulk, shear and Young's moduli", "method": {"name": "small strains, starting from the crystal as relaxed in PBE", "program": "our DFT code", "run_in": "PBE", "as_run": ["Our DFT code strained the relaxed crystal, in PBE."], "by_quantity": ["bulk modulus: PBE, Hill's mean"], "in_general": "The cell is strained slightly along each independent direction, its atoms are relaxed, and the elastic constants are read from the stresses, in the ground state's own method and magnetic order. The moduli are Hill's means for a dense polycrystal at 0 K. They say how a perfect crystal gives at first, and nothing of when it yields or breaks. Our DFT code, VASP or ABINIT gives the forces and stresses, and our own scripts fit the constants to them. Outside our DFT code they also relax the atoms, and they correct VASP's stress for its cutoff."}, "notes": ["Our DFT code strained the relaxed crystal, in PBE."], "structure": {"cell": {"a": 9.56, "c": 10.912}, "sites": [["Li", "16b", 0.1691, 0.1829, 0], ["B", "16b", 0.0462, 0.1137, 0.7514], ["B", "16b", 0.0778, 0.331, 0.6183], ["O", "8a", 0, 0, 0.1757], ["O", "16b", 0.0644, 0.3466, 0.0975], ["O", "16b", 0.0761, 0.1742, 0.3208], ["O", "16b", 0.1263, 0.2219, 0.6871]], "relaxed_in": "PBE", "starting_structure": "a measured one from the Crystallography Open Database"}, "values": {"bulk_modulus_in_GPa": 40, "shear_modulus_in_GPa": 41, "Young's_modulus_in_GPa": 92}, "notes_on_the_results": {"notes": ["Elastic constants in GPa (atoms relaxed under strains of about 1%, x along a and y in the plane of a and b): C₁₁ = 120, C₁₂ = 9.0, C₁₃ = 24.7, C₃₃ = 39.7, C₄₄ = 53.5, C₆₆ = 54.3.", "A polycrystal, by Hill's mean: bulk modulus 39.8 GPa, shear modulus 41.2 GPa, Young's modulus 91.9 GPa, Poisson's ratio 0.12."]}, "run_times": {"this_calculation": ["Our DFT code, PBE relaxation in a fixed cell for the elastic constants, 5 runs (52 atoms, 45 k-points): from 17 s (3 steps) to 1.9 min (7 steps) on 16 vCPUs (AMD EPYC), summing to 4.9 min."]}}